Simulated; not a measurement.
{"formula": "KPb2Cl5", "space_group": "P2_1/c", "property": "the elastic constants, and the bulk, shear and Young's moduli", "method": {"name": "small strains, starting from the crystal as relaxed in r²SCAN+D3", "program": "our DFT code", "run_in": "r²SCAN+D3", "as_run": ["Our DFT code strained the relaxed crystal, in r²SCAN+D3."], "in_general": "The cell is strained slightly along each independent direction, its atoms are relaxed, and the elastic constants are read from the stresses, in the ground state's own method and magnetic order. The moduli are Hill's means for a dense polycrystal at 0 K. They say how a perfect crystal gives at first, and nothing of when it yields or breaks. Our DFT code, VASP or ABINIT gives the forces and stresses, and our own scripts fit the constants to them. Outside our DFT code they also relax the atoms, and they correct VASP's stress for its cutoff."}, "notes": ["Our DFT code strained the relaxed crystal, in r²SCAN+D3."], "values": {"bulk_modulus_in_GPa": 28, "shear_modulus_in_GPa": 13, "Young's_modulus_in_GPa": 34}, "structure": {"cell": {"a": 8.814, "b": 7.899, "c": 12.452, "beta": 89.99}, "sites": [["K", "4e", 0.0091, 0.0501, 0.3299], ["Pb", "4e", 0.2447, 0.5681, 0.4935], ["Pb", "4e", 0.5077, 0.0092, 0.3248], ["Cl", "4e", 0.0418, 0.1779, 0.0844], ["Cl", "4e", 0.264, 0.6892, 0.7215], ["Cl", "4e", 0.2695, 0.1555, 0.8116], ["Cl", "4e", 0.2754, 0.5392, 0.9986], ["Cl", "4e", 0.4573, 0.1662, 0.0985]], "relaxed_in": "r²SCAN+D3", "starting_structure": "a measured one from the Crystallography Open Database"}, "notes_on_the_results": {"notes": ["Elastic constants in GPa (atoms relaxed under strains of about 1%, x along a and y in the plane of a and b): C₁₁ = 48.1, C₁₂ = 21.5, C₁₃ = 22.7, C₂₂ = 39.5, C₂₃ = 17.0, C₃₃ = 41.5, C₄₄ = 13.5, C₅₅ = 13.6, C₆₆ = 17.1, C₁₅ = 0.9, C₂₅ = 0.1, C₃₅ = 0.1, C₄₆ = 0.2.", "A polycrystal, by Hill's mean: bulk modulus 27.7 GPa, shear modulus 13.2 GPa, Young's modulus 34.1 GPa, Poisson's ratio 0.29."]}, "run_times": {"this_calculation": ["Our DFT code, r²SCAN+D3 relaxation in a fixed cell for the elastic constants, 9 runs (32 atoms, 24 k-points): from 26 s (1 step) to 3.0 min (6 steps) on 16 vCPUs, summing to 14 min."]}}